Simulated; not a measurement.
{"formula": "Y3RhSi3", "space_group": "C2/m", "property": "electric field gradients and quadrupole couplings", "method": {"name": "r²SCAN", "program": "dft", "known_error": "In our tests on 74 crystals, 83 quadrupole couplings of various elements lay typically 10% from the measured ones, and within 25% four times in five, though small ones can be far off."}, "notes": ["The gradients are for atoms at rest. Vzz is the tensor's principal value of largest size. A site's number counts its element's sites in the structure's order."], "caution": "Some of these results are doubtful; see the notes after them.", "values": {"sites": {"Y1": {"Vzz_1e21_V_per_m2": -1.24, "asymmetry": 0.76}, "Y2": {"Vzz_1e21_V_per_m2": -2.64, "asymmetry": 0.34}, "Y3": {"Vzz_1e21_V_per_m2": -2.09, "asymmetry": 0.33}, "Rh": {"Vzz_1e21_V_per_m2": 4.68, "asymmetry": 0.5, "Vzz_axis": "at 85° to its shortest bond (to Si)"}, "Si1": {"Vzz_1e21_V_per_m2": 2.47, "asymmetry": 0.77}, "Si2": {"Vzz_1e21_V_per_m2": -2.53, "asymmetry": 0.27}, "Si3": {"Vzz_1e21_V_per_m2": 2.91, "asymmetry": 0.77}}}, "structure": {"cell": {"a": 10.578, "b": 4.227, "c": 13.568, "beta": 110.87}, "sites": [["Y", "4i", 0.0228, 0, 0.376], ["Y", "4i", 0.1019, 0, 0.9211], ["Y", "4i", 0.2433, 0, 0.2277], ["Rh", "4i", 0.2528, 0, 0.5834], ["Si", "4i", 0.3681, 0, 0.4562], ["Si", "4i", 0.3865, 0, 0.9243], ["Si", "4i", 0.4518, 0, 0.7628]], "relaxed_in": "r²SCAN", "starting_structure": "a calculated one from the Materials Project"}, "ground_state": {"method": "r²SCAN", "program": "dft", "energy_above_hull_meV_per_atom": 0, "magnetic_order": "none"}, "notes_on_the_results": {"notes": ["By Löwdin's projections, Rh's d orbitals hold 8.37 electrons, and dxy + dx²−y² − (dxz + dyz)/2 − dz² is +0.06, with z along the axis of Vzz. These counts move charge from anions to cations, so they compare only between sites with like neighbours, and to about 0.03 electron. A positive imbalance makes Vzz more positive, but uneven p orbitals, which aren't counted, often outweigh it.", "At Y1, Y2, Y3, Si1, Si2 and Si3, a coarser mesh of k-points may change the gradient by up to a quarter, or by 0.04 × 10²¹ V/m² where it is small.", "The remaining notes are on the crystal's structure and ground state.", "Learned potentials relaxed some other structures of this formula and put them higher, and DFT didn't calculate them, so one may still be lower."]}, "run_times": {"this_property": ["r²SCAN single point with electric field gradients, 2 runs (14 atoms): 11 s (735 k-points) and 11 s (400 k-points) on 16 vCPUs (AMD EPYC).", "r²SCAN single point (14 atoms, 400 k-points): 11 s on 16 vCPUs (AMD EPYC).", "Together these used 8.8 vCPU-minutes."]}}